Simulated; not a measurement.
{"formula": "FePt", "space_group": "P4/mmm", "property": "a calculation that gave no result", "of": {"calculation": "a search for hops corrected by DFT", "settings": {"ion": "Fe", "by": "interstitial", "directions": 1}}, "method": {"name": "a search for hops corrected by DFT, for the crystal as relaxed in r²SCAN", "program": "UPET 0.3.1, and the DFT code"}, "notes": ["The remaining notes are on the crystal's structure and ground state.", "r²SCAN can give a metal moments that are too large, or that the real one lacks, and can choose the wrong order."], "structure": {"cell": {"a": 2.732, "c": 3.726}, "sites": [["Fe", "1a", 0, 0, 0], ["Pt", "1d", 0.5, 0.5, 0.5]], "relaxed_in": "r²SCAN", "starting_structure": "a measured one from the Crystallography Open Database"}, "ground_state": {"method": "r²SCAN", "program": "dft", "energy_above_hull_meV_per_atom": 0, "magnetic_order": "ferromagnetic"}, "notes_on_the_results": {"notes": ["No barrier is given for interstitial Fe, since DFT moves the atoms at the two ends of one hop by over a third of its length in all, so one end may have slid into the other. The search ran in the learned potential PET-OMat, in a supercell of 64 atoms that repeats every 10.7 Å, with the crystal's lattice held. The interstitial is neutral, since the crystal is a metal. As the potential relaxes it in this supercell, without DFT, the interstitial can rest in several forms. Form A is a pair of Fe atoms 2.03 Å apart that share one Fe site. Form B, which is 0.52 eV higher, is a pair of Fe atoms 2.01 Å apart that share one Fe site. In r²SCAN, form A is the lowest, and form B is 0.06 eV higher. Energies are counted from the interstitial's lowest form, and the potential's values, in the same supercell, are in brackets. Those, and the lengths of the hops, come from structures that the potential relaxed and DFT didn't. The interstitial's hops calculated in r²SCAN are one from form A to form A, in which 3 atoms move together, by 1.18, 0.93 and 0.93 Å, with its saddle at −0.01 eV (0.09); one from form B to form B, in which 2 atoms move together, by 1.02 and 0.99 Å, at 0.05 eV (0.52); one from form A to form A, in which 3 atoms move together, by 1.94, 1.10 and 0.93 Å, at 0.63 eV (0.52). The potential's own energies, on structures that it relaxed and DFT didn't, give 0.09 eV in this supercell. Taken as they stand, DFT's give a path in the ab plane at 0.01 eV above the saddle that has sunk lowest. That figure fails a check, so it may be far off, and doesn't count as a value. For such a defect a potential can be much farther from DFT than for a simple ion in a salt. In the supercell the potential has 2.10 eV for the saddle that limits its own easiest path, and on the same structures, with no atom moved, a second potential, MACE-MPA-0, has 2.35 eV."]}, "run_times": {"this_calculation": ["The learned potential PET-OMat, relaxations and nudged elastic bands for an interstitial's hops (65 atoms, at least 21 paths, minima and saddles relaxed again with 257 atoms): 85 min on 16 vCPUs (AMD EPYC).", "The learned potential PET-OMat, finite-difference Hessian to precondition DFT's steps, 5 runs (65 atoms): 24 to 43 s each on 4 vCPUs, summing to 2.6 min.", "r²SCAN single point, 32 runs (65 atoms, 75 k-points, spin-polarised): 13 min to 1.8 h each on 16 vCPUs, summing to 18 h.", "r²SCAN single point, 3 runs (65 atoms, 75 k-points, spin-polarised): 26 to 30 min each on 32 vCPUs (AMD EPYC), summing to 84 min.", "Together these used 360 vCPU-hours."]}}